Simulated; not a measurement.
{"formula": "Bi6MoO12", "space_group": "R-3", "property": "electronic permittivity and Born charges", "method": {"name": "HSE06 perturbation theory, with the ions held, on the structure from r²SCAN", "program": "dft", "known_error": "In our tests of HSE06 on 19 crystals without moments, the electronic permittivity was typically 2% from the measured one, and at worst 35% too low."}, "notes": ["The indices and the reflectance, at normal incidence, hold well below the gap and above the vibrations, and the polarisability is by Clausius and Mossotti's relation. A single permittivity is a mean over directions, and the single index and the reflectance follow from the mean electronic permittivity. The principal indices are listed lowest first, and the birefringence is their spread.", "Tensors have x along a and y in the plane of a and b, and a Born tensor is that of the atom at its site's listed position, with a row for each direction of the field. An element's sites are numbered in the structure's order.", "The structure's stability wasn't tested in HSE06.", "The values leave out spin–orbit coupling.", "The remaining notes are on the crystal's structure and ground state.", "With spin–orbit coupling a gap in r²SCAN is usually too narrow, so it needn't be nearer the real one than the gap without."], "structure": {"cell": {"a": 10.407, "c": 9.354}, "sites": [["Bi", "18f", 0.0472, 0.2387, 0.6599], ["Mo", "3a", 0, 0, 0], ["O", "18f", 0.0412, 0.1694, 0.8837], ["O", "18f", 0.0397, 0.2001, 0.3861]], "relaxed_in": "r²SCAN", "starting_structure": "a calculated one from the Alexandria database"}, "values": {"electronic_permittivity": 6.07, "refractive_index": 2.46, "principal_refractive_indices": [2.453, 2.469, 2.469], "birefringence": 0.016, "reflectance_below_the_gap": 0.179, "electronic_polarisability_Å3_per_formula_unit": 43.9, "electronic_permittivity_tensor": [[6.1, 0, 0], [0, 6.1, 0], [0, 0, 6.02]], "born_charges_e": [{"site": "Bi", "mean": 4.53, "tensor": [[4.63, 0.07, -0.21], [-0.05, 4.01, -0.2], [-0.09, 0.11, 4.95]]}, {"site": "Mo", "mean": 9.87, "tensor": [[9.97, -0.31, 0], [0.31, 9.97, 0], [0, 0, 9.67]]}, {"site": "O1", "mean": -3.34, "tensor": [[-1.81, 0.85, -0.5], [0.68, -3.99, 1.82], [-0.63, 2.03, -4.21]]}, {"site": "O2", "mean": -2.84, "tensor": [[-3.64, -0.62, 0.04], [-0.43, -2.52, 0.03], [0.09, -0.38, -2.35]]}]}, "ground_state": {"method": "r²SCAN", "program": "dft", "energy_above_hull_meV_per_atom": 31, "magnetic_order": "none"}, "notes_on_the_results": {"notes": ["The remaining notes are on the crystal's structure and ground state.", "Without spin–orbit coupling, a wide gap in r²SCAN of an oxide of Bi is typically within about 10% of the measured edge of absorption."]}, "run_times": {"this_property": ["HSE06 single point (19 atoms, 3×3×3 k-mesh): 20 s on 16 vCPUs (AMD EPYC).", "HSE06 DFPT permittivity and Born charges with their ground state (19 atoms, 3×3×3 k-mesh, 6×6×6 k-mesh for the field's response in a reduced basis, 2×2×2 k-mesh for the exact exchange in that response): 21 min on 32 vCPUs (AMD EPYC).", "Together these used 11 vCPU-hours."]}}